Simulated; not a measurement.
{"formula": "GdCu2O4", "space_group": "C2/c", "property": "Raman spectrum", "method": {"name": "harmonic modes at Γ, from force constants by displacements in r²SCAN", "program": "The DFT code, with our own scripts for the modes and their symmetries", "known_error": "In our tests on 11 magnets with a gap, ten of them with a U, half of 62 measured Raman lines were met within 1.2%, and nine in ten within 3.8%."}, "notes": ["Only a few kinds of bond are examined in naming a mode's motion, so it may also stretch others.", "The magnetic order has less symmetry than the atoms, and the modes are averaged over its domains, so any splitting that it causes is left out.", "Scattering by magnons is left out.", "The remaining notes are on the crystal's structure and ground state.", "r²SCAN can choose the wrong magnetic order, or give one to a crystal that really has none."], "caution": "The crystal's structure or ground state is in some doubt; see the notes after the results.", "values": {"lines_allowed_by_symmetry": 15, "strongest_line_cm-1": null, "strongest_line_percent_of_area": null, "strongest_line_efficiency_1e-9_per_cm_per_sr": null, "total_efficiency_1e-9_per_cm_per_sr": null, "lines": [{"frequency_cm-1": 142, "symmetry": "Bg", "kinetic_energy_and_motion": "Gd 99%"}, {"frequency_cm-1": 148, "symmetry": "Bg", "kinetic_energy_and_motion": "Gd 99%"}, {"frequency_cm-1": 160, "symmetry": "Ag", "kinetic_energy_and_motion": "Gd 100%"}, {"frequency_cm-1": 287, "symmetry": "Ag", "kinetic_energy_and_motion": "O 100%"}, {"frequency_cm-1": 312, "symmetry": "Bg", "kinetic_energy_and_motion": "O 99%"}, {"frequency_cm-1": 323, "symmetry": "Bg", "kinetic_energy_and_motion": "O 99%"}, {"frequency_cm-1": 326, "symmetry": "Ag", "kinetic_energy_and_motion": "O 100%"}, {"frequency_cm-1": 385, "symmetry": "Bg", "kinetic_energy_and_motion": "O 100%; stretches Cu–O"}, {"frequency_cm-1": 425, "symmetry": "Ag", "kinetic_energy_and_motion": "O 100%; stretches Cu–O"}, {"frequency_cm-1": 467, "symmetry": "Bg", "kinetic_energy_and_motion": "O 100%"}, {"frequency_cm-1": 501, "symmetry": "Ag", "kinetic_energy_and_motion": "O 100%; stretches Cu–O"}, {"frequency_cm-1": 525, "symmetry": "Ag", "kinetic_energy_and_motion": "O 100%; stretches Cu–O"}, {"frequency_cm-1": 527, "symmetry": "Bg", "kinetic_energy_and_motion": "O 100%; stretches Cu–O"}, {"frequency_cm-1": 545, "symmetry": "Bg", "kinetic_energy_and_motion": "O 100%; stretches Cu–O"}, {"frequency_cm-1": 589, "symmetry": "Ag", "kinetic_energy_and_motion": "O 100%; stretches Cu–O"}], "optical_modes_by_where_symmetry_allows_them": {"Raman": "7Ag + 8Bg", "infrared": "12Au + 12Bu"}}, "structure": {"cell": {"a": 7.926, "b": 9.613, "c": 5.656, "beta": 133.74}, "sites": [["Gd", "4e", 0, 0.3754, 0.25], ["Cu", "4a", 0, 0, 0], ["Cu", "4c", 0.25, 0.25, 0], ["O", "8f", 0.1526, 0.178, 0.1901], ["O", "8f", 0.2145, 0.4244, 0.1019]], "relaxed_in": "r²SCAN", "starting_structure": "a calculated one from the Materials Project"}, "ground_state": {"method": "r²SCAN", "program": "dft", "energy_above_hull_meV_per_atom": 0, "magnetic_order": "antiferromagnetic"}, "notes_on_the_results": {"notes": ["The lines' areas aren't calculated. The DFT code gives a magnet's only in a GGA, and in PBEsol without a U this one has no gap, or almost none.", "A separate calculation of its harmonic spectrum, by frozen waves, found no imaginary mode at its own wavevectors.", "The remaining notes are on the crystal's structure and ground state.", "Without a U, the gap in r²SCAN of a compound with moments on an open d shell can be several times too narrow."]}, "run_times": {"this_property": ["r²SCAN finite-difference Γ-point phonons with their ground state (14 atoms, 245 k-points, spin-polarised): 24 min on 16 vCPUs (AMD EPYC).", "PBEsol single point (14 atoms, 60 k-points, spin-polarised): 23 s on 4 vCPUs (AMD EPYC).", "Together these used 6.4 vCPU-hours."]}}